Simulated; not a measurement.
{"formula": "RbBe2P3O10", "space_group": "C2/c", "property": "point defect", "of": {"defect": "Ga on Be's site"}, "method": {"name": "r²SCAN supercell at one k-point, searched from several starting structures in PBEsol, relaxed in VASP, given its energies by single points in our DFT code, corrected for its size, and set against HSE06's band edges", "program": "VASP 6.6.1 for the supercells' structures, with our DFT code for their energies, our DFT code for the band edges and the permittivity, and pydefect 0.10.1 for the correction", "known_error": "Twenty donors' levels were 0.15 eV from measured ones on average, but the seven deeper than 0.1 eV were 0.4 off and the worst 1.4; formation energies were 0.5 eV off for Schottky and Frenkel pairs, nearly all in halides, and a like calculation of neutral oxygen vacancies was 0.8 eV off. All those tests but the oxygen vacancies' had VASP's energies for the supercells, and not our DFT code's. The cells weren't relaxed again in our DFT code, which would usually change the energies only slightly. A capture's relaxation and emission peak are more sensitive to that."}, "notes": ["Charges from +1 to −1 were calculated, in a supercell of 128 atoms whose images lie 12.2 Å apart. There, at one mean-value k-point, away from Γ, VASP relaxed twelve defect structures with PBEsol, and then, with r²SCAN, the best at each charge that the defect held. A relaxation stops, often at its first step in the second functional, once it is predicted to gain under 4 meV more in the first or 8 meV in the second, and that gain is counted. One that runs out of steps may have up to 50 meV left. The size correction (after Kumagai and Oba) uses a static permittivity of 4.7 to 6.1 by axis.", "The remaining notes are on the crystal's structure and ground state.", "The gap in r²SCAN is typically 20 to 30% too narrow, by our tests."], "caution": "Some of these results are doubtful; see the notes after them.", "structure": {"cell": {"a": 12.213, "b": 8.715, "c": 8.956, "beta": 117.4}, "sites": [["Rb", "4e", 0, 0.2001, 0.25], ["Be", "8f", 0.2438, 0.0438, 0.0623], ["P", "4e", 0, 0.6188, 0.25], ["P", "8f", 0.1828, 0.1849, 0.7467], ["O", "8f", 0.0486, 0.2709, 0.6523], ["O", "8f", 0.106, 0.4727, 0.8763], ["O", "8f", 0.1707, 0.0675, 0.8625], ["O", "8f", 0.1955, 0.115, 0.6018], ["O", "8f", 0.2246, 0.1893, 0.1629]], "relaxed_in": "r²SCAN", "starting_structure": "a measured one from the Crystallography Open Database"}, "values": {"host_band_gap_eV": 7.6, "stable_charges": [1, -1], "transition_levels": [{"charges": "+1/-1", "above_valence_band_eV": 5.11, "below_conduction_band_eV": 2.48}], "formation_energy_with_fermi_level_at_valence_band_top_eV": {"+1": -3.01, "0": 2.48, "-1": 7.22}, "formation_energy_with_fermi_level_in_mid_gap_eV": 0.79, "growth_for_these_energies": {"favours_the_defect": "most", "chemical_potentials_from_elements_at_0_K_eV": {"Ga": -1.05, "Be": -3.44}, "in_equilibrium_with": ["solid GaP from the Materials Project", "solid GaPO₄ from the Materials Project", "solid RbGaP₂O₇ (structure by analogy)"]}, "capture_of_a_carrier": {"charge_before": -1, "captures": "hole", "zero_phonon_line_eV": 4.74, "relaxation_energy_eV": 1.73, "mean_phonon_energy_meV": 63, "huang_rhys_factor": null, "classical_barrier_to_nonradiative_capture_eV": 1.3, "emission_peak_if_radiative_eV": 3.0, "emission_width_at_300_K_eV": 0.85}}, "ground_state": {"method": "r²SCAN", "program": "our DFT code", "energy_above_hull_meV_per_atom": 0, "magnetic_order": "none"}, "notes_on_the_results": {"notes": ["Aligned by the mean electrostatic potential, HSE06's valence-band top lies 0.87 eV below r²SCAN's, and its conduction-band bottom 0.31 eV above r²SCAN's, whose gap is 6.42 eV with the supercell's settings. Unless it is said below, a deep level stays put while those edges move, so its depth changes by that edge's shift.", "The formation energies and levels are from single points in our DFT code with r²SCAN, at the same k-point, on the structures that VASP relaxed: the perfect cell's and the defect's at charges of +1, 0 and −1. The elements' energies are our DFT code's too, as the chemical potentials are. The structures, the spins, the orbitals that decide which states count and the relaxation that follows a capture are VASP's. So are r²SCAN's own gap and band edges above, and the energy by which the perfect crystal traps a carrier, which therefore compares only roughly with the energies here.", "The level (+1/−1) takes more than one electron at once (negative U), and there the charge 0 lies 0.38 eV higher.", "At a charge of +1, it has 4 O at 1.80 to 1.85 Å, where Be had 4 O at 1.60 to 1.66 Å. At a charge of −1, it has 3 O at 2.05 to 2.18 Å, where Be had 4 O at 1.60 to 1.66 Å (of which 1 O is now 3.78 Å away), and lies 1.8 Å off the site.", "At a charge of −1 the defect can capture a hole from the valence-band top, which frees 4.74 eV. The atoms then move, by 12.2 amu^½ Å in mass-weighted distance, and give 1.73 eV to phonons, so the emission peaks at 3.00 eV. Of that relaxation, 0.39 eV is the correction for the cell's size, mostly for the ions' polarisation beyond it. The motion and its forces are only those within the cell. By the forces that set off that motion, the phonons' mean energy is 63 meV, and so the Huang–Rhys factor is 28. That makes the band 0.77 eV wide at half its height in the cold, and 0.85 eV at 300 K. The two states' parabolas cross 1.3 eV up, which is the classical barrier to capture without light. Any error in HSE06's gap passes into these energies. This capture is at the level (0/−1), 4.74 eV above the valence-band top and 2.86 eV below the conduction-band bottom. That isn't among the levels above, since the state at a charge of 0 misses being stable by 0.38 eV where it comes nearest. In that state, with one unpaired electron and 56% of the atoms' spin on one Ga, it has 4 O at 1.90 to 2.07 Å, where Be had 4 O at 1.60 to 1.66 Å, and lies 0.6 Å off the site. Stiff modes rule the phonons' mean energy, and far softer ones the atoms' motion, so that Huang–Rhys factor can't be trusted. The hole is taken from its band's edge, though by this method it first traps itself in this crystal, by 0.96 eV, which would lower the zero-phonon line by as much. In our tests in GaN, this method's emission peaks were 0.15 to 0.9 eV too low.", "O₂ is taken as no richer than at 1000 K and 1 bar, and all else is at 0 K. With the Fermi level less than 3.01 eV above the valence-band top, or less than 0.38 eV below the conduction-band bottom, its energy is below zero, so it would form until it had pushed the Fermi level back.", "Only the nearest neighbours are listed, so longer bonds may be left out. HSE06 often makes so wide a gap too narrow, by a few tenths of an eV or, in the widest, by over 2 eV, so levels may lie further from one edge or both than is given, and one just inside the true gap may be missed. The edges' error also passes into the formation energies of charged states, and of those with a shallow or localised carrier."]}, "run_times": {"this_property": ["Our DFT code, r²SCAN single point (32 atoms, 3×3×3 k-mesh): 12 s on 4 vCPUs (AMD EPYC).", "Our DFT code, HSE06 single point with band energies (32 atoms, 16 k-points, bands at 1 k-point): 68 s on 16 vCPUs (AMD EPYC).", "Our DFT code, r²SCAN single point with band energies (32 atoms, 48 k-points, bands at 4 k-points): 10 s on 16 vCPUs (AMD EPYC).", "Our DFT code, r²SCAN DFPT Γ-point phonons, permittivity and Born charges with their ground state (32 atoms, 3×3×3 k-mesh, further k-points of its own for the field's response): 52 s on 16 vCPUs (AMD EPYC).", "pydefect, finite-size charge corrections, 12 runs: 2 to 4 s each on 4 vCPUs, summing to 28 s.", "Our DFT code, r²SCAN single point, 4 runs (128 atoms, 1 k-point): from 55 s to 93 s (spin-polarised) on 4 vCPUs (Intel Xeon), summing to 4.3 min.", "Its runs, timed or not, include those on the perfect crystal, and any on an element, but not those behind its hull of competing phases."]}}